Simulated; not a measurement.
{"formula": "AuSb2P", "space_group": "Pmm2", "property": "electric field gradients and quadrupole couplings", "method": {"name": "r²SCAN", "program": "dft", "known_error": "These runs use's own PAW data, which differ from the ground state's."}, "notes": ["The gradients are for atoms at rest. Vzz is the tensor's principal value of largest size. A coupling is the size of eQVzz/h, for the isotope's tabulated quadrupole moment Q (Stone, IAEA, INDC(NDS)-0833, 2021). A site's number counts its element's sites in the structure's order.", "Spin–orbit coupling is left out, which can move the gradients at and beside Au and Sb. In our tests it moved some heavy elements' by next to nothing, and Bi's in Bi₂Se₃ by over half."], "caution": "Some of these results are doubtful; see the notes after them.", "values": {"sites": {"Au": {"Vzz_1e21_V_per_m2": 9.57, "asymmetry": 0.05, "Vzz_axis": "along a", "isotope": "197Au", "quadrupole_coupling_size_MHz": 127, "highest_NQR_line_MHz": 63.3}, "Sb1": {"Vzz_1e21_V_per_m2": -13.5, "asymmetry": 0.72, "isotope": "121Sb", "quadrupole_coupling_size_MHz": 178, "highest_NQR_line_MHz": 49.3}, "Sb2": {"Vzz_1e21_V_per_m2": 15.9, "asymmetry": 0.92, "isotope": "121Sb", "quadrupole_coupling_size_MHz": 209, "highest_NQR_line_MHz": 56.1}, "P": {"Vzz_1e21_V_per_m2": 1.34, "asymmetry": 0.77}}}, "structure": {"cell": {"a": 3.83, "b": 5.61, "c": 4.29}, "sites": [["Au", "1a", 0, 0, 0], ["Sb", "1b", 0, 0.5, 0.0492], ["Sb", "1c", 0.5, 0, 0.5033], ["P", "1d", 0.5, 0.5, 0.4516]], "relaxed_in": "r²SCAN", "starting_structure": "a calculated one from the Alexandria database"}, "ground_state": {"method": "r²SCAN", "program": "dft", "energy_above_hull_meV_per_atom": 101, "magnetic_order": "none"}, "notes_on_the_results": {"notes": ["By Löwdin's projections in the DFT code, Au's d orbitals hold 9.62 electrons, and dxy + dx²−y² − (dxz + dyz)/2 − dz² is −0.03, with z along the axis of Vzz. These counts move charge from anions to cations, so they compare only between sites with like neighbours, and to about 0.03 electron. A positive imbalance makes Vzz more positive, but uneven p orbitals, which aren't counted, often outweigh it.", "The gradient at Au is less sure than the known error says. Those of linear gold(I) were 11 to 38% too small, and those of square-planar gold(III) up to 1.9 mm/s off, most of all where the measured one is near zero.", "At Sb1, Sb2 and P, a coarser mesh of k-points may change the gradient by up to a quarter, or by 0.04 × 10²¹ V/m² where it is small.", "Where the asymmetry is near 1, Vzz's sign and axis say little."]}, "run_times": {"this_property": ["r²SCAN single point with electric field gradients (4 atoms, 10,584 k-points): 8.7 min on 4 vCPUs (Intel Xeon).", "r²SCAN single point with electric field gradients on a coarser k-mesh as a check (4 atoms, 4,200 k-points): 3.6 min on 4 vCPUs (Intel Xeon).", "r²SCAN single point (4 atoms, 2,288 k-points): 42 s on 4 vCPUs (AMD EPYC).", "Together these used 52 vCPU-minutes."]}}